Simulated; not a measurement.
{"formula": "BaBiO(BO3)", "space_group": "Pnma", "property": "Seebeck coefficient against doping and temperature", "of": {"carriers": "holes"}, "method": {"name": "Boltzmann equation at a constant relaxation time, on r²SCAN's bands with spin–orbit coupling", "program": "The DFT code and BoltzTraP2 26.3.1", "known_error": "In our only tests with gaps over 1 eV in r²SCAN, on three oxides and TiCoSb, whose gaps reach 2.2 eV, it fell short of all 14 measured coefficients, typically by a third. Our checks add no k-points between the lines that a note describes, so a value can occasionally be off by several times what they show, above all where many bands cross near an edge, as in a supercell."}, "notes": ["Each mass is that of one parabolic band with as many holes and the same conductivity or Seebeck coefficient.", "The values without an axis are for grains of all orientations side by side.", "While one sign of carrier conducts, the coefficient depends on how the relaxation time changes with energy, and not on its length. The second set of values has scattering in proportion to the density of states, which in doped crystals missed measurements by more, nearly always falling short, and sometimes had the wrong sign.", "Doping only moves the Fermi level in the static crystal's bands, which is crude at 10²¹ per cm³. Phonon drag and polarons are left out, and whether the crystal can be so doped or so heated isn't calculated.", "The remaining notes are on the crystal's structure and ground state.", "With spin–orbit coupling a gap in r²SCAN is usually too narrow, so it needn't be nearer the real one than the gap without."], "caution": "Some of these results are doubtful; see the notes after them.", "values": {"net_doping_per_cm3": [1e+18, 1e+19, 1e+20, 1e+21], "seebeck_coefficient_microvolt_per_K": {"300 K": [780, 581, 383, 184], "600 K": [828, 630, 431, 232], "900 K": [858, 659, 461, 262]}, "seebeck_coefficient_with_scattering_by_density_of_states_microvolt_per_K": {"300 K": [753, 554, 357, 165], "600 K": [822, 623, 425, 228], "900 K": [861, 662, 464, 267]}, "seebeck_coefficient_by_axis_microvolt_per_K": {"a": {"300 K": [784, 585, 387, 187], "600 K": [823, 625, 426, 226], "900 K": [849, 651, 452, 253]}, "b": {"300 K": [782, 584, 386, 191], "600 K": [842, 644, 446, 248], "900 K": [871, 673, 474, 276]}, "c": {"300 K": [773, 575, 376, 173], "600 K": [805, 606, 408, 206], "900 K": [833, 635, 436, 236]}}, "conductivity_over_relaxation_time_1e18_per_ohm_m_s": {"300 K": [0.0048, 0.048, 0.48, 4.4], "600 K": [0.0031, 0.031, 0.31, 2.9], "900 K": [0.0024, 0.024, 0.23, 2.2]}, "conductivity_over_relaxation_time_by_axis_1e18_per_ohm_m_s": {"a": {"300 K": [0.0026, 0.026, 0.26, 2.4], "600 K": [0.0017, 0.017, 0.17, 1.6], "900 K": [0.0012, 0.012, 0.12, 1.2]}, "b": {"300 K": [0.007, 0.07, 0.7, 6.4], "600 K": [0.0049, 0.049, 0.49, 4.7], "900 K": [0.004, 0.04, 0.4, 3.8]}, "c": {"300 K": [0.0047, 0.047, 0.47, 4.3], "600 K": [0.0027, 0.027, 0.27, 2.5], "900 K": [0.0018, 0.018, 0.18, 1.7]}}, "fermi_level_below_the_valence_band_top_eV": {"300 K": [-0.18, -0.12, -0.06, 0.0], "600 K": [-0.42, -0.3, -0.18, -0.05], "900 K": [-0.66, -0.48, -0.3, -0.12]}, "conductivity_mass_in_electron_masses": {"300 K": [5.9, 5.9, 5.9, 6.4], "600 K": [9.0, 9.0, 9.1, 9.6], "900 K": [12, 12, 12, 13]}, "seebeck_mass_in_electron_masses": {"300 K": [9.2, 9.2, 9.1, 8.4], "600 K": [6.7, 6.7, 6.6, 6.3], "900 K": [5.6, 5.6, 5.6, 5.4]}, "highest_power_factor_over_relaxation_time_1e10_W_per_m_K2_s": {"300 K": 15, "600 K": 16, "900 K": 15}, "doping_at_that_power_factor_per_cm3": {"300 K": 9e+20, "600 K": 1e+21, "900 K": 1e+21}, "seebeck_coefficient_at_that_power_factor_microvolt_per_K": {"300 K": 191, "600 K": 232, "900 K": 262}, "gap_of_these_bands_eV": 3.94}, "structure": {"cell": {"a": 8.648, "b": 5.15, "c": 9.715}, "sites": [["Ba", "4c", 0.0069, 0.25, 0.184], ["Bi", "4c", 0.1936, 0.25, 0.562], ["B", "4c", 0.2987, 0.25, 0.9429], ["O", "4c", 0.311, 0.25, 0.0853], ["O", "4c", 0.4241, 0.25, 0.5839], ["O", "8d", 0.2066, 0.5141, 0.3771]], "relaxed_in": "r²SCAN", "starting_structure": "a calculated one from the Materials Project"}, "ground_state": {"method": "r²SCAN", "program": "dft", "energy_above_hull_meV_per_atom": 0, "magnetic_order": "none"}, "notes_on_the_results": {"notes": ["The holes are so heavy that they may hop rather than move in bands, which the calculation assumes.", "The bands have a gap of 3.94 eV, against a gap of 4.16 eV without spin–orbit coupling.", "Within 0.3 eV of their top, the valence bands have maxima at a point near k = (0.4, 0.46, 0) (one valley), at the zone-boundary point k = (0, 0.5, 0) (one valley, 0.01 eV lower), at Γ (one valley, 0.01 eV lower), at the zone-boundary point k = (0.5, 0.5, 0) (one valley, shared by 2 bands, 0.02 eV lower) and further off at other points. Here k is in the reciprocal axes of the conventional cell. Valleys with a barrier of under 15 meV between them count as one. Where two bands cross, the interpolation can make the crossing look like a valley.", "The sums count the calculated bands' states within 1.2 eV of the band edges, with BoltzTraP2's limit on the Fermi function's argument (fd._FD_XMAX) set to 60. For the second set, our script finds the mean squared velocity at each energy in bins of 0.005 meV, on up to eight randomly shifted k-meshes.", "BoltzTraP2 interpolated the bands from 538 k-points that symmetry leaves distinct, and misses further points near the edges by about 1 meV. The crystal's lattice planes lie up to 9.7 Å apart, so each k-point near a band edge was put on a line of 12 across the zone, at right angles to those planes. As a check, the sums were repeated with lines of half as many, and with a Fourier series that is smoother from one line to the next, each time with other random shifts. That changes the given tables of Seebeck coefficients and conductivities by 2% or less, with a coefficient's size taken as at least 86 μV/K and at most 500.", "The highest power factor is sought among the dopings of 10¹⁷ to 10²¹ per cm³ that give the coefficient the carriers' own sign, and leave the Fermi level within 0.5 eV of the gap. At 600 and 900 K it is still rising at one of those limits.", "The remaining notes are on the crystal's structure and ground state.", "Without spin–orbit coupling, a wide gap in r²SCAN of an oxide of Bi is typically within about 10% of the measured edge of absorption."]}, "run_times": {"this_property": ["r²SCAN+SOC single point with band energies, 3 runs (28 atoms, 24 k-points): from 35 s (bands at 24 k-points) to 1.9 min (bands at 123 k-points) on 16 vCPUs (AMD EPYC), summing to 4.2 min.", "r²SCAN+SOC single point with band energies, 2 runs (28 atoms, 24 k-points, bands at 156 k-points): 6.0 to 6.8 min each on 16 vCPUs (Intel Xeon).", "BoltzTraP2, band interpolation and Boltzmann transport, 3 runs (28 atoms, 22 bands): from 27 s (538 irreducible k-points) to 37 s (421 irreducible k-points) on 4 vCPUs, summing to 97 s.", "BoltzTraP2, band interpolation and search for valleys (28 atoms, 22 bands, 232 irreducible k-points): 3 s on 4 vCPUs (AMD EPYC).", "Together these used 4.6 vCPU-hours."]}}